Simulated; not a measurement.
{"title": "Infrared bands before and after a step. PH₃(g) → PH₂* + H*, at the two atoms of one dimer (bare Si and bare Si) on Si(001)-2×1", "sort": "dissociative adsorption", "process": "epitaxy on Si from the vapour, or its doping, pretreatment or contamination", "equation": "PH₃(g) → PH₂* + H*", "surface": "Si(001)-2×1: rows of dimers, eight to a cell. It is clean. The site is the two atoms of one dimer (Si and Si), which are bare. In the equation, * marks a group on the surface.", "molecules": ["phosphine"], "series": [{"series": "dissociative adsorption, as the reaction changes (crystal: Si; face: (001)-2×1; cover of the other sites: none; at the two atoms of one dimer (bare Si and bare Si))", "what_changes": "the reaction", "here": "PH₃(g) → PH₂* + H*"}, {"series": "dissociative adsorption, as the crystal changes (reaction: PH₃(g) → PH₂* + H*; face: (001)-2×1; cover of the other sites: none; site: the two atoms of one dimer)", "what_changes": "the crystal", "here": "Si, at the two atoms of one dimer (bare Si and bare Si)"}, {"series": "dissociative adsorption, as the crystal changes (reaction: PH₃(g) → PH₂* + H*; face: (001)-2×1; cover of the other sites: none; strain: that of growth on Si; at the two atoms of one dimer (bare Si and bare Si))", "what_changes": "the crystal", "here": "Si"}, {"series": "dissociative adsorption, as the face changes (reaction: PH₃(g) → PH₂* + H*; crystal: Si; cover of the other sites: none)", "what_changes": "the face", "here": "(001)-2×1, at the two atoms of one dimer (bare Si and bare Si)"}, {"series": "dissociative adsorption, as the cover of the other sites changes (reaction: PH₃(g) → PH₂* + H*; crystal: Si; face: (001)-2×1; at the two atoms of one dimer (bare Si and bare Si))", "what_changes": "the cover of the other sites", "here": "none"}, {"series": "dissociative adsorption, as the site changes (reaction: PH₃(g) → PH₂* + H*; crystal: Si; face: (001)-2×1; cover of the other sites: none)", "what_changes": "the site", "here": "at the two atoms of one dimer (bare Si and bare Si)"}, {"series": "dissociative adsorption, as the site's atoms change (reaction: PH₃(g) → PH₂* + H*; crystal: Si; face: (001)-2×1; cover of the other sites: none; site: the two atoms of one dimer)", "what_changes": "the site's atoms", "here": "at the two atoms of one dimer (bare Si and bare Si)"}, {"series": "dissociative adsorption, as the strain changes (reaction: PH₃(g) → PH₂* + H*; crystal: Si; face: (001)-2×1; cover of the other sites: none; at the two atoms of one dimer (bare Si and bare Si))", "what_changes": "the strain", "here": "none"}, {"series": "dissociative adsorption, as the top layers change (reaction: PH₃(g) → PH₂* + H*; crystal: Si; face: (001)-2×1; cover of the other sites: none; site: the two atoms of one dimer)", "what_changes": "the top layers", "here": "the crystal's own, at the two atoms of one dimer (bare Si and bare Si)"}, {"series": "dissociative adsorption, as a guest atom changes (reaction: PH₃(g) → PH₂* + H*; crystal: Si; face: (001)-2×1; cover of the other sites: none; at the two atoms of one dimer (bare Si and bare Si))", "what_changes": "a guest atom", "here": "none"}], "method": {"structures": "The slab has 7 atomic layers, and was built at the bulk's r²SCAN+rVV10 lattice constants. Its lowest two layers are held, as is the underside's ending of H. The top's reconstruction and cover were chosen, and weren't tested against others. A learned potential (or in a few steps a rule) proposed the step's product, and r²SCAN+rVV10 in our DFT code relaxed it and the surface before the step. Lower forms may exist. The periodic cell is 15.37 by 15.37 Å at 90°, with about 10 Å of vacuum along z. For this record each method relaxed all but the 64 held atoms again, in that same cell, by our quasi-Newton optimiser on VASP's forces, to 0.015 eV/Å unless a doubt says otherwise.", "dft": "Plane-wave PAW DFT in VASP 6.6.1, with a cutoff of 520 eV, the single k-point (0.25, 0.25), Gaussian smearing of 0.02 eV, a dipole correction, and no spin unless a note says so. A value is r²SCAN+rVV10's unless it names another method.", "vibrations": "Each method's force constants are from central differences of its forces, at ±0.03 Å, or ±0.015 Å for an H on C, N, O, F or another H. Only the atoms whose positions are listed move: the added and the reacting groups, some other groups whose bond to H the step stretches, shortens or turns, and some of the atoms that hold them. The others are held in place, and atoms that a translation of the slab relates share their constants.", "bands": "A band gathers nearby modes with one assignment, and gives their summed intensity and their mean wavenumber, weighted by the intensities of r²SCAN+rVV10's modes. Another method's modes, and those with every moving H replaced by D, are matched by overlap, and left out where that is poor. Modes under 300 cm⁻¹ aren't given, nor the slab's own, nor most that are dark because like groups move out of phase. A band's coupling is the kinetic energy that the held neighbours would have as free masses, as a share of its own. It's stated from 4%, where the band is less sure, and the band is left out from 8%, or from 30% for a ligand's own motion. Some that are given still lie among the slab's own phonons, and would mix with them.", "assignments": "Our code makes the assignments, by each bond's share of the potential energy and the bends' kinetic energies. Shares are rough for bends, and for bonds in a ring or a bridge, so a name with a share under half is unsure too. “On” lists a group's bonded neighbours, and a dash says nothing of a bond's order. A force constant is the Cartesian one between the bond's two atoms, along the bond, and not a valence one.", "intensities": "An intensity is the usual double-harmonic one, per mole of cells, for only the named directions of the field. The normal one is from the slope of the whole cell's dipole, so it includes the slab's screening, and is that for a field in the vacuum. That slope is found from the forces in fields of ±0.1 V/Å. The in-plane one sums both directions, from PBEsol's Born charges by perturbation theory, with no dipole correction. These are rough on so few k-points, and what their sum misses zero by is taken off the slab's own heavy atoms. ", "anharmonicity": "“With anharmonicity” is an estimate for stretches of H, which takes each bond as a Morse oscillator whose exponent is from DFT's forces at ±0.06 Å, with one exponent for all of a carbon's H. It's rough for hydrogen-bonded groups."}, "known_errors": ["Against 31 measured bands of groups on semiconductors, r²SCAN+rVV10's wavenumbers (with anharmonicity for stretches of H, and otherwise harmonic) are a median 0.6% off, or 12 cm⁻¹, with 12 too high. 30 are within 6%, and the worst is 7% off. Of 23 differences of 20 cm⁻¹ or more between like bands, 23 have the right sign, and their median error is 30%. That passed our marks, which were a median of 2.5%, nine in ten within 6%, four signs in five, and differences to 50%.", "Intensities weren't checked on surfaces. In 21 measured bands of 8 small gases, r²SCAN+rVV10's are a median 18% off, and lie between 0.7 and 1.6 times the measured ones, which are themselves unsure by 10 to 20%.", "On 10 structures, letting one more shell of atoms move moved the bands above 1200 cm⁻¹ by a median of under 0.1% (at most 0.9%), and moved or split the lower ones by a median 0.7% (at most 7.4%). The former's intensities of over 10 km/mol changed by a median of under 1% (at most 87%).", "On 10 structures, a cutoff of 800 eV with finer grids (or on a metal a finer k-mesh and semicore shells) moved the bands above 1200 cm⁻¹ by a median 0.4% (at most 0.9%), and moved or split the lower ones by a median 0.2% (at most 2.1%). The former's intensities of over 10 km/mol changed by a median 3% (at most 25%).", "Wavenumbers are unscaled, and are for this one structure at rest, with its periodic images moving in phase. Overtones, Fermi resonances, line widths, temperature, other conformers and sites, and coupling to groups that are held are all left out."], "after_the_step": {"moving_atoms": "Si₂PH₃", "modes_given": "9 of 18", "bands": [{"assignment": "P–H stretch of PH₂ on Si", "at": "P145", "modes": 2, "harmonic_per_cm": {"r²SCAN+rVV10": 2355, "rev-vdW-DF2": 2263, "PBEsol": 2273}, "range_per_cm": [2336, 2356], "with_anharmonicity_per_cm": 2262, "harmonic_with_D_per_cm": 1692, "normal_intensity_km_per_mol": {"r²SCAN+rVV10": 3.1, "rev-vdW-DF2": 3.2, "PBEsol": 2.8}, "in_plane_intensity_km_per_mol": {"PBEsol": 15}, "bond_Å": {"r²SCAN+rVV10": 1.425, "rev-vdW-DF2": 1.439, "PBEsol": 1.44}, "force_constant_eV_per_Å2": 19.3}, {"assignment": "Si–H stretch of SiH on three Si", "at": "Si11", "modes": 1, "harmonic_per_cm": {"r²SCAN+rVV10": 2164, "rev-vdW-DF2": 2086, "PBEsol": 2100}, "with_anharmonicity_per_cm": 2084, "harmonic_with_D_per_cm": 1557, "normal_intensity_km_per_mol": {"r²SCAN+rVV10": 12, "rev-vdW-DF2": 12, "PBEsol": 9.4}, "in_plane_intensity_km_per_mol": {"PBEsol": 18}, "bond_Å": {"r²SCAN+rVV10": 1.491, "rev-vdW-DF2": 1.504, "PBEsol": 1.506}, "force_constant_eV_per_Å2": 16.2}, {"assignment": "scissor of PH₂ on Si", "at": "P145", "modes": 1, "harmonic_per_cm": {"r²SCAN+rVV10": 1075, "rev-vdW-DF2": 1044, "PBEsol": 1023}, "harmonic_with_D_per_cm": 771, "normal_intensity_km_per_mol": {"r²SCAN+rVV10": 2.1, "rev-vdW-DF2": 1.6, "PBEsol": 1.4}, "in_plane_intensity_km_per_mol": {"PBEsol": 32}}, {"assignment": "rock of PH₂ on Si", "at": "P145", "modes": 1, "harmonic_per_cm": {"r²SCAN+rVV10": 696, "rev-vdW-DF2": 673, "PBEsol": 663}, "harmonic_with_D_per_cm": 513, "normal_intensity_km_per_mol": {"r²SCAN+rVV10": 2.1, "rev-vdW-DF2": 2.2, "PBEsol": 2.3}, "in_plane_intensity_km_per_mol": {"PBEsol": 52}}, {"assignment": "wag of PH₂ on Si", "at": "P145", "modes": 1, "harmonic_per_cm": {"r²SCAN+rVV10": 643, "rev-vdW-DF2": 630, "PBEsol": 611}, "normal_intensity_km_per_mol": {"r²SCAN+rVV10": 1.4, "rev-vdW-DF2": 1.4, "PBEsol": 1.2}, "in_plane_intensity_km_per_mol": {"PBEsol": 67}}, {"assignment": "bend of SiH on three Si", "at": "Si11", "modes": 2, "harmonic_per_cm": {"r²SCAN+rVV10": 622, "rev-vdW-DF2": 595, "PBEsol": 587}, "range_per_cm": [614, 623], "harmonic_with_D_per_cm": 458, "normal_intensity_km_per_mol": {"r²SCAN+rVV10": 0.1, "rev-vdW-DF2": 0.1, "PBEsol": 0.1}, "in_plane_intensity_km_per_mol": {"PBEsol": 800}}, {"assignment": "Si–P stretch of PH₂ on Si", "at": "P145", "share_percent": 79, "mixed_with": "motion of the slab's own bonds (21%)", "modes": 1, "harmonic_per_cm": {"r²SCAN+rVV10": 465, "rev-vdW-DF2": 447, "PBEsol": 454}, "normal_intensity_km_per_mol": {"r²SCAN+rVV10": 2.4, "rev-vdW-DF2": 2.0, "PBEsol": 2.2}, "in_plane_intensity_km_per_mol": {"PBEsol": 11}, "bond_Å": {"r²SCAN+rVV10": 2.269, "rev-vdW-DF2": 2.286, "PBEsol": 2.273}, "force_constant_eV_per_Å2": 9.3}], "agreement": "rev-vdW-DF2's wavenumbers lie a mean 3.4% below r²SCAN+rVV10's, and it agrees on the order of 6 of 6 pairs of bands 20 to 200 cm⁻¹ apart. PBEsol's wavenumbers lie a mean 4.1% below r²SCAN+rVV10's, and it agrees on the order of 6 of 6 pairs of bands 20 to 200 cm⁻¹ apart.", "positions_Å": "Si11 8.49 7.69 13.75; Si12 10.89 7.69 13.73; P145 11.64 7.54 15.87; H146 7.92 7.69 15.13; H147 11.53 8.94 16.11; H148 13.01 7.63 15.48"}, "difference_spectrum": {"about": "r²SCAN+rVV10's harmonic spectrum of the moving groups alone, after the step less before, for a field along the normal, with Gaussian lines 20 cm⁻¹ wide at half height. These are its largest peaks above 950 cm⁻¹ that come from the bands given, each as the km/mol of one line of the same height. A band that only shifts makes a loss beside a gain, though one of the two can be too low or too weak to be listed. Gases aren't included. Nor are any groups that were held, whose intensities can change by as much or more, as an adsorbate screens or turns them.", "peaks": [{"per_cm": 2356, "gain": 3.0, "mostly": "P–H stretch of PH₂ on Si"}, {"per_cm": 2164, "gain": 12, "mostly": "Si–H stretch of SiH on three Si"}, {"per_cm": 1075, "gain": 2.1, "mostly": "scissor of PH₂ on Si"}]}, "notes": ["No bands were calculated before the step, where the reacting site has only bare atoms."], "run_times": ["r²SCAN+rVV10 relaxation in VASP, after a rough warm-up in PBEsol (148 atoms): 944 s on 32 vCPUs (AMD EPYC).", "r²SCAN+rVV10 force constants and dipole derivatives by finite differences in VASP, after a rough warm-up in PBEsol, 2 runs (148 atoms): 4,985 to 6,992 s each on 32 vCPUs (AMD EPYC).", "r²SCAN+rVV10 forces in two fields along the normal in VASP, after a rough warm-up in PBEsol (148 atoms): 1,140 s on 32 vCPUs (AMD EPYC).", "rev-vdW-DF2 relaxation in VASP, after a rough warm-up in PBEsol (148 atoms): 1,080 s on 16 vCPUs (AMD EPYC).", "rev-vdW-DF2 force constants and dipole derivatives by finite differences in VASP, after a rough warm-up in PBEsol (148 atoms): 18,311 s on 16 vCPUs (Intel Xeon).", "rev-vdW-DF2 forces in two fields along the normal in VASP, after a rough warm-up in PBEsol (148 atoms): 911 s on 16 vCPUs (AMD EPYC).", "PBEsol relaxation in VASP, after a rough warm-up in PBEsol (148 atoms): 970 s on 16 vCPUs (Intel Xeon).", "PBEsol force constants and dipole derivatives by finite differences in VASP, after a rough warm-up in PBEsol (148 atoms): 11,327 s on 16 vCPUs (Intel Xeon).", "PBEsol Born charges by perturbation theory in VASP, after a rough warm-up in PBEsol (148 atoms): 2,775 s on 16 vCPUs (AMD EPYC).", "PBEsol forces in two fields along the normal in VASP, after a rough warm-up in PBEsol (148 atoms): 663 s on 16 vCPUs (AMD EPYC)."]}